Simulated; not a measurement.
{"formula": "TiS2", "space_group": "R-3m", "property": "refractive index and optical absorption", "method": {"name": "r²SCAN+rVV10 by independent particles, moved to HSE06's gap, without excitons, local fields, phonons or spin–orbit coupling", "program": "dft", "known_error": "In our tests on 54 crystals with direct gaps over 1.2 eV, it missed the refractive index measured below the gap by 3% on average, while Abbe numbers were about a quarter too high, and absorption near the edge was often only half the measured."}, "notes": ["Local fields would lower the index and the absorption most for light polarised perpendicular to its layers. In our tests on four layered semiconductors, that index less the one within the layers was 0.2 to 0.6 too high, so a large birefringence may be half the real one, and a small one many times too small or of the wrong sign.", "The remaining notes are on the crystal's structure and ground state.", "A crystal with this formula and space group has been made, but this one began from another, predicted structure, and needn't have the same arrangement of atoms."], "caution": "The crystal's structure or ground state is in some doubt; see the notes after the results.", "structure": {"cell": {"a": 3.411, "c": 17.816}, "sites": [["Ti", "3a", 0, 0, 0], ["S", "6c", 0, 0, 0.2544]], "relaxed_in": "r²SCAN+rVV10", "starting_structure": "a calculated one from the Open Quantum Materials Database"}, "values": {"refractive_index_at_long_wavelengths": 3.62, "electronic_permittivity": 13.1, "refractive_index_at_589_nm": 4.22, "refractive_index_at_589_nm_by_polarisation": {"across c": 4.45, "along c": 3.77}, "birefringence_at_long_wavelengths": 1.1, "birefringence_at_589_nm": 0.676, "abbe_number": null, "onset_of_direct_absorption_at_1_per_μm_eV": 1.14, "onset_above_band_gap_eV": 0.59, "onset_of_direct_absorption_at_10_per_μm_eV": 1.23, "direct_absorption_at_589_nm_per_μm": 23, "efficiency_of_an_ideal_solar_cell_0.5_μm_thick_by_direct_absorption_percent": 10.9}, "measured": ["Measured on TiS2 (P-3m1): electronic permittivity 13.7 (in the basal plane, infrared reflectivity).", "Measured on TiS2 (P-3m1): refractive index 3.7.", "Measured on TiS2 (P-3m1): refractive index 3.79 (at 589 nm, only one index listed)."], "ground_state": {"method": "r²SCAN+rVV10", "program": "dft", "energy_above_hull_meV_per_atom": 10, "magnetic_order": "none"}, "notes_on_the_results": {"notes": ["Every transition is moved up by 0.55 eV, which makes the least direct gap 1.14 eV, as in HSE06. The band gap in HSE06 is 0.55 eV, and without phonons nothing is absorbed between the two.", "The transition across r²SCAN+rVV10's least direct gap, at Γ, is allowed: its Kane energy 2|p|²/m is 2.05 eV, as a mean over polarisations (3.1 across c and 0.01 along c). Several states lie at each end, and the Kane energy is summed over those at one end.", "Some polarisation reaches 1 per μm at 1.14 eV, and at 1.65 eV all of them do, a spread of 0.51 eV. By axis, it is first reached at 1.14 eV across c and 1.65 eV along c.", "Up to 8 eV, the mean ε₂, smoothed by 0.1 eV, has peaks of 25 at 2.5 eV, 12 at 4.9 eV and 5.5 at 6.8 eV.", "Light of 589 nm lies above the direct gap, so the index there is the real part of a complex one, which we haven't tested and which can change fast with the wavelength. The mean index doesn't rise from 656 nm to 486, where it is 3.94 and 3.37, so it has no Abbe number.", "Sunlight (AM1.5G) offers 64.7 mA/cm² above the band gap of 0.55 eV, of which a film 500 nm thick on a mirror, with no reflection at its front, absorbs 42.7 by direct transitions. With only the radiative loss of a perfect absorber with that gap, a film's efficiency would be 10.9%. With so indirect a gap a real film also absorbs with a phonon's help, as silicon does, and could be far more efficient.", "The onsets share the error of HSE06's gap. In our tests on 27 semiconductors to which it gave under 1 eV, HSE06 missed the measured gap by 0.2 eV on average.", "The remaining notes are on the crystal's structure and ground state.", "The crystal lies 10 meV per atom above another structure of this formula, one from the Materials Project in space group P-3m1.", "In r²SCAN+rVV10, a gap as narrow as this crystal's is often half the real one, or less."]}, "run_times": {"this_property": ["HSE06 single point (3 atoms, 256 k-points): 7 s on 16 vCPUs (AMD EPYC).", "HSE06 single point (3 atoms, 256 k-points): 9 s on 16 vCPUs (AMD EPYC).", "r²SCAN+rVV10 single point with independent-particle optics, 2 runs (3 atoms, 1,323 k-points): 10 s (1 k-point for the optics, 11 empty bands) and 63 s (18 empty bands, k·p interpolation between the k-points) on 4 vCPUs (AMD EPYC).", "Together these used 9.1 vCPU-minutes."]}}